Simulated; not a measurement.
{"material": "amorphous Zr₄₂Hf₂₄Al₁₈Ta₁₆ oxide", "family": "amorphous high-κ oxides", "design": {"base": "Zr", "second": "Al", "second_percent": 18, "third": "Ta", "third_percent": 16, "fourth": "Hf", "fourth_percent": 24, "nitrogen": 0}, "nominal_atomic_percent": {"Al": 6.02, "Hf": 8.03, "O": 66.56, "Ta": 5.35, "Zr": 14.05}, "method": "One cell of this glass, which learned potentials quenched from the melt and DFT then relaxed. One cell's values scatter about the glass's. Springs kept the hot anions from pairing. So fast a quench leaves more disorder than a real glass has, and the composition may really crystallise or unmix. VASP then calculated the cells in r²SCAN+rVV10 at one k-point, without spin. A cell counts as relaxed if no force is over 0.15 eV/Å. A learned potential proposes how the ions follow a strain or a field, and directions in which it slides are pinned. That can leave one cell's modulus a fifth too high. The moduli are Voigt's averages, an upper bound. Neighbours are counted within 1.32 times the cation's usual distance to its three nearest anions, and their means are over the cations. The mean bond length averages each kind of bond's median. The formation energy is from the elements' crystals and molecules, whose runs had their own cutoff and k-meshes, with no correction. The electrons' responses are plain r²SCAN's. The spectrum is of independent electrons on a finer mesh, with the empty bands raised by HSE06's shift. Tauc's line is fitted where α is 30,000 to 200,000 per cm, and no gap is given where it ends well below the cells' lowest transitions. The index is at 633 nm, from ε∞ in a finite field, with that spectrum's dispersion.", "check_against_measurements": {"summary": "Against measurements on dense films and bulk glasses of oxides and oxynitrides, this method's mean error, and its root-mean-square error in a change, were: density 1% low and 5% (45 cases); Young's modulus 18% low and 21% (29 cases); index 1% high and 3% (34 cases); dielectric constant κ 3% low and 37% (76 cases); Tauc gap 13% low and 23% (31 cases, and 1 with no value). Over amorphous materials of all sorts, they were 1% high and 2% for 50 bond lengths, and 1% high and 13% for 53 coordination numbers. No formation energy or thermal conductivity was compared.", "properties": {"density": {"bar": "met", "least_change_taken_as_resolved": "12%"}, "Young's modulus": {"bar": "missed, with an error in a change of 21% (23% among films), against a bar of 11% and 64% for predicting no change", "least_change_taken_as_resolved": "26%"}, "refractive index": {"bar": "missed, with an error in a change of 4.1% among films, against a bar of 3.5% and 19% for predicting no change", "least_change_taken_as_resolved": "7%"}, "dielectric constant κ": {"bar": "missed, with an error in a change of 37% (45% among films), against a bar of 15% and 90% for predicting no change", "least_change_taken_as_resolved": "57%"}, "Tauc gap": {"bar": "missed, with an error in a change of 23%, against a bar of 9% and 39% for predicting no change", "least_change_taken_as_resolved": "26%"}, "mean bond length": {"bar": "missed, with an error in a change of 2.7% among films, against a bar of 2% and 22% for predicting no change", "least_change_taken_as_resolved": "4%"}, "mean coordination number": {"bar": "missed, with an error in a change of 13% (15% among films), against a bar of 10% and 69% for predicting no change", "least_change_taken_as_resolved": "17%"}}}, "known_limit": "In the comparison with measurements, five of nine films with much La or Zr had a calculated κ of 1.6 to 1.8 times the measured one, though two of LaLuO₃ had a third too little. So a rise in κ that comes from adding either may not be real.", "atoms_in_the_cell": {"Al": 6, "Hf": 8, "O": 68, "Ta": 6, "Zr": 14}, "density_g_per_cm3": 6.775, "youngs_modulus_gpa": 148.941, "mean_coordination": 6.147, "mean_bond_length_angstrom": 2.068, "formation_energy_ev_per_atom": -3.488, "static_dielectric_constant": 20.053, "refractive_index": 2.105, "tauc_gap_ev": 4.959, "bulk_modulus_gpa": 140.205, "shear_modulus_gpa": 56.291, "electronic_dielectric_constant": 4.287, "hse06_gap_between_levels_at_gamma_ev": 5.023, "failures": [], "structure_from_the_learned_potential": {"cubic_cell_side_angstrom": 10.762, "positions_angstrom": {"Al": [[8.882, 5.566, 2.838], [9.319, 0.86, 4.696], [5.209, 1.551, 6.886], [9.684, 4.983, 7.162], [2.106, 8.629, 2.778], [7.17, 3.754, 8.343]], "Hf": [[9.079, 8.563, 7.797], [8.743, 8.59, 2.341], [8.4, 1.131, 8.025], [9.632, 0.868, 1.587], [3.873, 10.108, 0.082], [1.602, 4.584, 9.51], [9.499, 6.161, 10.225], [5.171, 8.763, 7.383]], "O": [[9.059, 6.705, 1.377], [6.477, 1.481, 4.534], [5.063, 6.984, 6.266], [7.654, 1.59, 1.594], [2.022, 0.339, 4.241], [7.92, 7.499, 9.559], [1.31, 7.443, 1.806], [5.095, 0.847, 0.612], [5.597, 3.635, 3.72], [5.616, 10.663, 6.82], [0.369, 9.678, 7.964], [9.648, 9.741, 1.04], [7.039, 8.48, 1.316], [10.42, 4.701, 2.893], [4.207, 1.97, 8.246], [10.712, 0.987, 5.745], [4.614, 8.422, 0.944], [3.545, 5.024, 2.554], [5.842, 10.396, 2.997], [9.622, 2.77, 0.631], [3.098, 8.613, 7.133], [10.716, 1.476, 3.2], [8.654, 3.602, 7.258], [10.54, 5.075, 8.66], [4.986, 9.004, 5.016], [2.336, 6.519, 9.276], [10.546, 4.984, 5.641], [2.121, 0.638, 7.325], [10.028, 1.199, 9.075], [8.817, 10.526, 3.398], [0.496, 5.297, 0.334], [1.756, 3.152, 5.595], [0.834, 0.932, 0.889], [9.566, 7.139, 3.738], [8.164, 10.079, 8.615], [5.932, 6.477, 3.499], [5.263, 9.378, 9.419], [3.727, 1.89, 2.768], [5.519, 4.124, 8.96], [7.987, 5.173, 4.434], [4.124, 2.423, 5.816], [1.363, 2.647, 8.723], [1.731, 3.234, 3.048], [5.751, 3.263, 0.967], [8.289, 0.326, 6.076], [7.175, 8.439, 6.691], [2.947, 4.357, 7.884], [6.496, 4.943, 6.61], [10.1, 8.778, 5.924], [7.387, 2.266, 9.501], [1.306, 7.08, 6.719], [2.66, 10.104, 1.908], [7.352, 8.44, 4.007], [2.928, 1.061, 10.214], [3.002, 3.846, 10.758], [5.798, 6.153, 0.44], [9.036, 6.619, 6.685], [8.099, 4.693, 9.809], [6.697, 2.388, 7.077], [5.274, 7.024, 8.72], [2.218, 9.38, 9.739], [3.656, 5.242, 5.508], [7.718, 4.542, 1.891], [8.927, 2.618, 4.54], [3.524, 7.756, 3.343], [1.382, 8.604, 4.484], [1.501, 6.141, 4.215], [10.492, 7.617, 9.108]], "Ta": [[1.606, 8.032, 8.512], [6.16, 7.774, 10.383], [10.757, 6.995, 5.237], [1.931, 1.139, 2.592], [7.881, 3.225, 0.442], [2.552, 2.509, 7.201]], "Zr": [[1.043, 10.183, 5.951], [4.408, 2.567, 10.232], [3.47, 3.662, 4.219], [5.422, 8.418, 2.876], [5.767, 1.582, 2.512], [6.699, 10.212, 4.999], [7.179, 3.379, 5.229], [3.153, 7.229, 5.269], [7.008, 6.76, 5.381], [4.708, 5.383, 7.607], [1.492, 5.537, 2.144], [1.095, 0.567, 9.369], [5.539, 5.048, 2.092], [0.099, 3.366, 4.351]]}}, "structure_relaxed_by_dft": {"cubic_cell_side_angstrom": 10.73, "positions_angstrom": {"Al": [[8.859, 5.547, 2.833], [9.304, 0.851, 4.67], [5.186, 1.542, 6.86], [9.647, 4.962, 7.135], [2.089, 8.588, 2.749], [7.14, 3.77, 8.294]], "Hf": [[9.051, 8.565, 7.782], [8.721, 8.552, 2.334], [8.385, 1.164, 7.981], [9.584, 0.851, 1.576], [3.864, 10.085, 0.08], [1.585, 4.565, 9.488], [9.472, 6.153, 10.188], [5.159, 8.735, 7.363]], "O": [[9.018, 6.682, 1.374], [6.46, 1.475, 4.523], [5.085, 6.949, 6.262], [7.625, 1.572, 1.575], [2.01, 0.345, 4.237], [7.903, 7.497, 9.512], [1.262, 7.424, 1.786], [5.106, 0.845, 0.594], [5.58, 3.623, 3.711], [5.583, 10.625, 6.777], [0.356, 9.645, 7.952], [9.619, 9.693, 1.019], [7.017, 8.465, 1.31], [10.394, 4.685, 2.883], [4.187, 1.938, 8.224], [10.673, 1.003, 5.75], [4.594, 8.392, 0.927], [3.535, 5.004, 2.555], [5.798, 10.36, 3.006], [9.598, 2.768, 0.644], [3.095, 8.606, 7.113], [10.682, 1.456, 3.192], [8.658, 3.549, 7.238], [10.512, 5.064, 8.624], [4.926, 8.934, 5.003], [2.352, 6.493, 9.243], [10.514, 4.976, 5.619], [2.105, 0.624, 7.319], [9.986, 1.2, 9.079], [8.787, 10.493, 3.373], [0.48, 5.282, 0.328], [1.747, 3.152, 5.578], [0.818, 0.91, 0.883], [9.523, 7.108, 3.743], [8.122, 10.079, 8.58], [5.922, 6.456, 3.495], [5.254, 9.366, 9.388], [3.716, 1.886, 2.75], [5.483, 4.095, 8.935], [7.966, 5.146, 4.429], [4.102, 2.406, 5.796], [1.351, 2.629, 8.714], [1.718, 3.213, 3.032], [5.739, 3.259, 0.962], [8.267, 0.315, 6.042], [7.163, 8.436, 6.663], [2.924, 4.332, 7.859], [6.519, 4.921, 6.663], [10.085, 8.764, 5.893], [7.367, 2.274, 9.46], [1.318, 7.059, 6.702], [2.658, 10.066, 1.904], [7.331, 8.42, 4.0], [2.914, 1.083, 10.227], [2.985, 3.862, 0.026], [5.786, 6.133, 0.433], [9.015, 6.604, 6.681], [8.07, 4.693, 9.766], [6.672, 2.374, 7.049], [5.251, 7.012, 8.705], [2.227, 9.361, 9.709], [3.669, 5.23, 5.501], [7.697, 4.531, 1.89], [8.894, 2.599, 4.513], [3.508, 7.704, 3.288], [1.401, 8.569, 4.465], [1.517, 6.107, 4.197], [10.47, 7.593, 9.086]], "Ta": [[1.603, 8.008, 8.487], [6.14, 7.769, 10.35], [0.016, 6.972, 5.226], [1.922, 1.138, 2.574], [7.851, 3.222, 0.432], [2.54, 2.495, 7.183]], "Zr": [[1.051, 10.159, 5.933], [4.386, 2.569, 10.212], [3.455, 3.661, 4.211], [5.398, 8.392, 2.864], [5.75, 1.573, 2.502], [6.677, 10.18, 4.988], [7.158, 3.36, 5.208], [3.19, 7.234, 5.238], [7.016, 6.747, 5.372], [4.68, 5.369, 7.601], [1.489, 5.513, 2.125], [1.082, 0.566, 9.369], [5.518, 5.036, 2.08], [0.095, 3.353, 4.34]]}}, "run_times": ["melt and quench on the learned potential PET-MAD-S 1.6 (with VASP's single points, to correct its pressure), 6 runs (96 to 102 atoms): 5,895 to 7,070 s each on 4 vCPUs (AMD EPYC).", "r²SCAN+rVV10 relaxation in VASP, 6 runs (96 to 102 atoms): 231 to 1,162 s each on 16 vCPUs (AMD EPYC, Intel Xeon).", "r²SCAN response to a field in VASP, 4 runs (96 to 102 atoms): 1,401 to 2,104 s each on 16 vCPUs (AMD EPYC, Intel Xeon).", "r²SCAN+rVV10 force constants in VASP, 4 runs (96 to 102 atoms): 297 to 579 s each on 16 vCPUs (AMD EPYC, Intel Xeon).", "r²SCAN+rVV10 elastic constants in VASP, 5 runs (96 to 102 atoms): 488 to 1,170 s each on 16 vCPUs (AMD EPYC, Intel Xeon).", "HSE06 levels in VASP, 4 runs (96 to 102 atoms): 140 to 292 s each on 16 vCPUs (AMD EPYC, Intel Xeon).", "r²SCAN optical spectrum in VASP, 4 runs (96 to 102 atoms): 431 to 853 s each on 16 vCPUs (AMD EPYC, Intel Xeon).", "r²SCAN+rVV10 elastic constants in VASP, with no result: 878 s on 16 vCPUs (Intel Xeon)."]}